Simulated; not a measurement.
{"molecule": "WOF", "what": "The cross section and rate for the ionisation of fluorooxotungsten by electrons, with its polarisability, in the gas", "formula": "FOW", "about": "Each species is calculated as one molecule in vacuum, in its lowest form found. Molecules are chosen to fill series, and some have never been made.", "series": ["The ions of MOF, in the gas", "The ions of W(O)X, in the gas", "The ions of WOₙF, in the gas", "The ions of WOFₙ, in the gas"], "method": {"structure": "The lowest form found of the neutral, a quartet, from starts that the learned potential OrbMol-v2 proposed. It was relaxed in ωB97X-D3(BJ), in PySCF.", "cross_section": "The binary-encounter-Bethe (BEB) model of Kim and Rudd (Phys. Rev. A 50, 3954), a formula with no fitted constant, on the binding and kinetic energies of Hartree–Fock orbitals from PySCF 2.15.1. Those are in def2-TZVP. The level with the largest share (97%) of the orbital that ωB97X-D3(BJ)'s ion lacks is moved to ωB97M-V's vertical ionisation energy, as is any that lies above that, and the others keep Hartree–Fock's energies, which are often too deep. The rates depend strongly on those levels, so they're rougher than the peak. It's the total over all the ions that a collision gives, but leaves out excitation followed by autoionisation. Orbitals of like energies are listed together. Atoms beyond Ne have that basis uncontracted, and SBKJC core potentials, after Huo and Kim (Chem. Phys. Lett. 319, 576). Ionisation from those cores is left out.", "on_G₀W₀'s_levels": "The same sum, on ωB97X-D3(BJ)'s orbitals in that basis, with their binding energies from PySCF's G₀W₀ (density-fitted, by analytic continuation), and with no level moved. Each estimates a band of the photoelectron spectrum, without spin–orbit coupling, though beyond about 20 eV a real band often breaks up into satellites. Levels that DFT puts deeper than 40 eV only keep DFT's energies, and are marked so. A level's make-up is Löwdin's, in the free atoms' orbitals. Each spin has levels of its own, which only roughly stand for the ion's multiplets.", "dipole_and_polarisability": "ωB97M-V without its VV10 term, in PySCF, with all electrons in x2c-TZVPPall and diffuse functions. The polarisability is the electronic part alone, from the dipole in small static fields."}, "checks_against_measurements": ["On 1 measured peak cross section of a transition metal's compound, BEB on Hartree–Fock's levels is off by 0.30 Å² (2.0%), but that is too few to judge. BEB on G₀W₀'s levels is off by 9.7%.", "The rates, and the cross sections away from the peak, aren't checked.", "On 23 measured first photoelectron bands of transition metals' compounds (mostly closed shells), G₀W₀ is off by a mean of 0.25 eV (2.6%) and at most 0.7 eV, which passes the limit of 5% that was set beforehand. Their deeper levels aren't checked.", "On 16 measured polarisabilities (of hydrides, halides, three metallocenes and OsO4), ωB97M-V is off by a mean of 0.31 Å³ (3.6%), which passes the limit of 6% that was set beforehand, as do its trends. It had no case like this one, so this counts as unchecked."], "vertical_ionisation_energy_eV": {"ωB97M-V": 9.43, "PBE0-D3(BJ)": 9.56, "r²SCAN-D4": 9.55, "B2GP-PLYP-D3(BJ)": 9.38, "CCSD(T)": 9.44}, "Hartree–Fock_orbitals_[binding_eV,kinetic_eV,electrons]": [[10.0, 26.4, 1, "moved to the ionisation energy"], [11.5, 47.2, 2], [13.1, 46.9, 1], [13.6, 50.0, 1], [14.6, 67.4, 2], [15.1, 59.8, 1], [15.2, 67.9, 1], [17.5, 77.5, 4], [18.7, 78.5, 2], [32.7, 80.5, 1], [34.5, 84.7, 1], [41.9, 105.5, 2], [52.3, 51.4, 2], [55.1, 49.3, 1], [57.5, 49.2, 3], [93.9, 36.9, 1], [96.9, 36.2, 1], [559.9, 794.6, 2], [714.9, 1013.4, 2]], "BEB_cross_section_Å²": {"10 eV": 0.0481, "12 eV": 0.26, "15 eV": 0.816, "20 eV": 2.11, "30 eV": 4.12, "50 eV": 5.88, "70 eV": 6.48, "100 eV": 6.6, "200 eV": 5.68, "500 eV": 3.58, "1000 eV": 2.24}, "its_peak": {"eV": 91, "Å²": 6.62}, "BEB_rate_coefficient_for_Maxwellian_electrons_m³_per_s": {"kT = 2 eV": {"value": 1.5e-16, "with_the_methods'_highest_and_lowest_ionisation_energies": [1.4e-16, 1.5e-16]}, "kT = 3 eV": {"value": 1.2e-15, "with_the_methods'_highest_and_lowest_ionisation_energies": [1.1e-15, 1.2e-15]}, "kT = 5 eV": {"value": 7.8e-15, "with_the_methods'_highest_and_lowest_ionisation_energies": [7.6e-15, 7.8e-15]}, "kT = 10 eV": {"value": 4.2e-14, "with_the_methods'_highest_and_lowest_ionisation_energies": [4.1e-14, 4.2e-14]}}, "on_G₀W₀'s_levels": {"G₀W₀_levels_[binding_eV,kinetic_eV,electrons,make-up]": [[9.5, 29.3, 1, "51% W 6s, 32% W 5d"], [9.7, 47.0, 1, "92% W 5d"], [9.9, 42.2, 1, "83% W 5d"], [12.8, 67.8, 2, "68% O 2p"], [13.1, 59.8, 3, "68% O 2p"], [13.1, 65.0, 1, "71% O 2p"], [15.4, 75.7, 4, "82% F 2p"], [16.4, 78.2, 2, "74% F 2p"], [28.5, 84.0, 2, "82% O 2s"], [36.1, 106.8, 2, "90% F 2s"], [48.6, 50.8, 2, "100% W 5p", "DFT's"], [50.8, 49.5, 4, "96% W 5p", "DFT's"], [85.7, 37.2, 2, "98% W 5s", "DFT's"], [523.4, 793.9, 2, "100% O 1s", "DFT's"], [673.5, 1012.9, 2, "100% F 1s", "DFT's"]], "BEB_cross_section_Å²": {"10 eV": 0.0646, "12 eV": 0.46, "15 eV": 1.28, "20 eV": 2.95, "30 eV": 5.2, "50 eV": 7.12, "70 eV": 7.74, "100 eV": 7.8, "200 eV": 6.61, "500 eV": 4.11, "1000 eV": 2.56}, "its_peak": {"eV": 87, "Å²": 7.85}, "BEB_rate_coefficient_for_Maxwellian_electrons_m³_per_s": {"kT = 2 eV": 2.3e-16, "kT = 3 eV": 1.8e-15, "kT = 5 eV": 1.1e-14, "kT = 10 eV": 5.4e-14}, "agreement": "Its first level, at 9.45 eV, is within 1% of ωB97M-V's vertical ionisation energy without its spin–orbit shift. Its peak is 19% above that on Hartree–Fock's levels, and its rate at kT = 3 eV is 50% above theirs."}, "in_ωB97M-V": {"dipole_moment_D": 1.59, "mean_polarisability_Å³": 6.78}, "atoms_in_ωB97X-D3(BJ)_Å": "W 0.000 0.000 0.000; O -0.681 0.498 1.466; F 0.901 -1.412 -0.899", "run_times": ["ωB97X-D3(BJ) relaxations of a neutral species, with its vibrations, and its single points in four functionals and with spin–orbit coupling, and its ions at that structure, its Hartree–Fock orbitals and its dipole in small fields, in PySCF (3 atoms): 643 s on 4 vCPUs (AMD EPYC).", "ωB97X-D3(BJ) single points of a neutral and its cation, with the neutral's Hartree–Fock orbitals and G0W0 levels, in PySCF (3 atoms): 15 s on 4 vCPUs (AMD EPYC)."]}